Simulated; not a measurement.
{"formula": "Sr2Rh2Al", "space_group": "Immm", "property": "orbital make-up of the electronic states", "method": {"name": "r²SCAN, with Löwdin's projections of the states", "program": "our DFT code", "known_error": "In our tests on 61 crystals, our DFT code and VASP agreed within 0.05 eV on a centre and 1 point on a share nine times in ten, but another choice of orbitals often changes a share by 10 to 60% of itself, and typically moves a centre by 0.1 eV, or by 0.3 for an early metal's d and 0.7 for a metal's p."}, "notes": ["Our DFT code projects the states on free atoms' orbitals, made orthogonal by Löwdin's method, and our own script averages over energy, so counts and shares are approximate.", "A shell's centre is the mean energy of the middle 80% of its filled states, over all its element's atoms, and its marks are the means around their 10% and 90% points. Its count includes its share of the bonds, so a formally empty shell has one too.", "Energies are from the Fermi level, and states are counted down to −12 eV, or −17 for Al 3p. A shell may have gaps between its marks, so its centre is a mean and needn't be a level. Weight in a distant band can pull a mark far out, and the centre too.", "Densities of states are of both spins, and are converged to about 5%, except beside narrow peaks and in dips. Those at the Fermi level are averaged over about 0.1 eV, so beside a steep edge they take in its tail.", "The rest of the states lies in shells that aren't named, such as most elements' outer s, or in no orbital, as between the atoms. Most metals' empty p shells aren't projected on, so their neighbours' counts and shares take in part of that weight.", "The empty d shell of Sr is projected on for the shares, and not for the counts.", "The d shell of Sr is wide enough to take in part of the neighbours' states, so its weight at the Fermi level can be too high."], "values": {"filled_shells": {"Rh 4d": {"electrons_per_atom": 8.8, "centre_eV": -1.96, "lower_mark_eV": -3.1, "upper_mark_eV": -1.0}, "Al 3p": {"electrons_per_atom": 2.2, "centre_eV": -2.72, "lower_mark_eV": -3.7, "upper_mark_eV": -0.8}}, "states_at_the_fermi_level_per_eV_per_atom": 0.47, "mean_states_per_eV_per_atom_in_ranges_from_the_fermi_level": {"−1.5 to 0 eV": 0.77, "−0.3 to 0 eV": 0.42, "0 to 0.3 eV": 0.49, "0 to 1.5 eV": 0.51}, "shares_at_the_fermi_level_percent": {"Rh 4d": 30, "Sr 4d": 28, "Al 3p": 18, "the rest": 24}, "states_at_the_fermi_level_per_eV_per_atom_of_its_element": {"Sr 4d": 0.33, "Rh 4d": 0.36, "Al 3p": 0.42}}, "structure": {"cell": {"a": 3.986, "b": 6.09, "c": 9.518}, "sites": [["Sr", "4i", 0, 0, 0.3045], ["Rh", "4g", 0, 0.242, 0], ["Al", "2b", 0, 0.5, 0.5]], "relaxed_in": "r²SCAN", "starting_structure": "a calculated one from the Alexandria database"}, "ground_state": {"method": "r²SCAN", "program": "our DFT code", "energy_above_hull_meV_per_atom": 59, "magnetic_order": "none"}, "notes_on_the_results": {"notes": ["Within 1.5 eV of the Fermi level the density of states, per eV and atom and averaged over about 0.1 eV, is highest (2.27) at the lower end of that range. Within 1.5 eV of the Fermi level it is lowest (0.36) at +0.70 eV."]}, "run_times": {"this_property": ["Our DFT code, r²SCAN single point with density of states, 2 runs (5 atoms, 11×11×11 k-mesh, 20×20×20 k-mesh for the density of states): 58 s to 1.8 min each on 16 vCPUs (Intel Xeon).", "Of these, the runs added for the analysis of the shells (methods run: r²SCAN) used 29 vCPU-minutes.", "Of these, the runs added for the analysis of the Fermi level (methods run: r²SCAN) used 15 vCPU-minutes.", "A calculation may also rest on runs that weren't added for it."]}}